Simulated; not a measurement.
{"formula": "Nb6FeCo", "space_group": "Pm-3", "property": "electric field gradients and quadrupole couplings", "method": {"name": "r²SCAN", "program": "dft", "known_error": "In our tests on 74 crystals, none a known magnet or with a U, 83 quadrupole couplings lay typically 10% from the measured ones, but small ones can be far off, and in four salts with nearly degenerate d orbitals Fe's Mössbauer splittings were mostly 1.6 to 3 times too large."}, "notes": ["The gradients are for atoms at rest. Vzz is the tensor's principal value of largest size. A coupling is the size of eQVzz/h, for the isotope's tabulated quadrupole moment Q (Stone, IAEA, INDC(NDS)-0833, 2021).", "The gradients are those of the magnetic state, whose order, uneven filling of the orbitals or slight distortion can give a site a gradient or an asymmetry that the structure's symmetry forbids. Where it makes a site's atoms differ, the largest is given. An NQR line leaves out the hyperfine field of that order, which would split it.", "The remaining notes are on the crystal's structure and ground state.", "r²SCAN puts the magnetic metals Cr, Fe and Co too low in energy beside many of their compounds, so one that has been made can seem unstable, most of all where that element is among its competing phases.", "r²SCAN can give a metal moments that are too large, or that the real one lacks, and can choose the wrong order."], "structure": {"cell": {"a": 5.087}, "sites": [["Nb", "6f", 0.25, 0, 0.5], ["Co", "1a", 0, 0, 0], ["Fe", "1b", 0.5, 0.5, 0.5]], "relaxed_in": "r²SCAN", "starting_structure": "a guess, made by putting other elements into a structure that a learned potential had relaxed, and scaling its cell"}, "values": {"sites": {"Nb": {"Vzz_1e21_V_per_m2": 14.1, "asymmetry": 0.09, "Vzz_axis": "along ⟨100⟩ (towards a neighbouring Nb)", "isotope": "93Nb", "quadrupole_coupling_size_MHz": 109, "highest_NQR_line_MHz": 18.2}, "Co": {"Vzz_1e21_V_per_m2": 0.0}, "Fe": {"Vzz_1e21_V_per_m2": 0.0}}}, "ground_state": {"method": "r²SCAN", "program": "dft", "energy_above_hull_meV_per_atom": 64, "magnetic_order": "antiferromagnetic"}, "notes_on_the_results": {"notes": ["Among the atoms of Nb, Vzz lies along 3 different directions.", "By Löwdin's projections, Nb's d orbitals hold 4.41 electrons, and dxy + dx²−y² − (dxz + dyz)/2 − dz² is −0.29, with z along the axis of Vzz. These counts move charge from anions to cations, so they compare only between sites with like neighbours, and to about 0.03 electron. A positive imbalance makes Vzz more positive, but uneven p orbitals, which aren't counted, often outweigh it."]}, "run_times": {"this_property": ["r²SCAN single point with electric field gradients, 2 runs (16 atoms, spin-polarised): 29 s (7×7×7 k-mesh) and 40 s (9×9×9 k-mesh) on 16 vCPUs (AMD EPYC).", "r²SCAN single point (16 atoms, 432 k-points, spin-polarised): 38 s on 16 vCPUs (AMD EPYC).", "Together these used 29 vCPU-minutes."]}}